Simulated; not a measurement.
{"material": "amorphous Zr₀.₆Al₀.₄O₁.₈ on GaN", "family": "amorphous insulators on GaN and silicon carbide", "design": {"channel": "GaN", "host": "Zr", "guest": "Al", "share": 0.4, "nitrogen": 0}, "what": "one cell of amorphous Zr₀.₆Al₀.₄O₁.₈", "formula": "Al16Zr24O72", "method": "Quenched from the melt with the learned potential PET-MAD, which also gave the vibrations, and relaxed with its cell in r²SCAN (our DFT code). The gap with vibrations is from one snapshot, so its difference from the gap at rest is noisy. A gap is at Γ. It passes over one filled level for every 20 anions, and up to as many empty ones that are spread over fewer than ten atoms. The optical permittivity is from r²SCAN in VASP.", "check_against_measurements": {"summary": "Barriers for holes were compared with 18 photoemission values from three groups, mostly of simple oxides on GaN. A change of insulator within one group's values was 0.63 eV off, against 1.03 eV for predicting no change, but among the metal oxides alone it was hardly better than predicting no change. Barriers for electrons failed the same check (1.6 eV off, no better than no change), and oxynitrides, the interface's own dipole and the other properties are unchecked.", "properties": {"barrier for holes": {"bar": "missed, with an error in a change of 0.63 eV, where 0.5 was allowed and predicting no change gives 1.03", "least_change_taken_as_resolved": "0.65 eV"}}, "failed": {"barrier for electrons": "an error in a change of 1.63 eV, against a bar of 0.50 and 1.60 for predicting no change"}}, "known_limit": "Against 12 measured cases on GaN and SiC, ten of this method's conduction edges were within about 0.8 eV, as often high as low. MgO's was about 3 eV too low, and that of an oxide of Al and Ti 1.5 eV too high. So a change in the barrier for electrons between insulators was no better than predicting none.", "caveats": ["By our own rule, a cell is partly crystallised if its cations' strongest Bragg peak is over half a perfect crystal's. Glassy ones have 0.15 to 0.4 of it, and some lie between.", "The hybrid's gaps of these glasses can miss those of real films by about 2 eV either way. Silica's is 9.9 eV against a measured 8.9 (Afanas'ev and Stesmans, 2000), and MgO's barriers on GaN are 2.3 eV for holes and 0.1 for electrons, against a measured 1.2 and 2.8 (Supardan and colleagues, 2019)."], "quench_ps": 14.1, "partly_crystallised": false, "density_g_cm3": 4.586, "optical_permittivity_zz": 3.944, "gap_ev": {"r2scan": 4.356, "hse06": 5.462, "dielectric_dependent_pbe0": 6.267, "dielectric_dependent_pbe0_with_vibrations": 6.061}, "cations": {"Al": {"anions_around": 4.75, "median_bond_angstrom": 1.816}, "Zr": {"anions_around": 6.5, "median_bond_angstrom": 2.132}}, "largest_force_left_ev_angstrom": 0.024, "structure_from_learned_potential": {"lattice_angstrom": [[11.12, 0.0, 0.0], [0.0, 11.12, 0.0], [0.0, 0.0, 11.12]], "sites_fractional": [["O", 0.5736, 0.0662, 0.0808], ["O", 0.9048, 0.7723, 0.8419], ["O", 0.8041, 0.0668, 0.163], ["O", 0.3797, 0.2178, 0.1666], ["Zr", 0.9104, 0.9587, 0.8651], ["Zr", 0.0317, 0.0111, 0.1329], ["Al", 0.6354, 0.9112, 0.8042], ["Zr", 0.8412, 0.4285, 0.0589], ["O", 0.5649, 0.5677, 0.561], ["O", 0.2706, 0.8928, 0.5176], ["O", 0.1342, 0.4874, 0.7768], ["Zr", 0.648, 0.7294, 0.4894], ["O", 0.7561, 0.9485, 0.701], ["O", 0.8108, 0.6171, 0.0164], ["O", 0.9633, 0.946, 0.2975], ["Zr", 0.7879, 0.0043, 0.329], ["Al", 0.4415, 0.1472, 0.0429], ["O", 0.8222, 0.4762, 0.2314], ["O", 0.9837, 0.8387, 0.5242], ["Al", 0.8963, 0.5899, 0.5235], ["O", 0.3561, 0.7187, 0.6589], ["Al", 0.8721, 0.9363, 0.5874], ["O", 0.1726, 0.3844, 0.297], ["Zr", 0.4603, 0.6895, 0.8109], ["O", 0.0496, 0.6376, 0.9418], ["O", 0.6337, 0.2718, 0.1925], ["Zr", 0.9815, 0.3246, 0.27], ["O", 0.7125, 0.8536, 0.2338], ["O", 0.5063, 0.2797, 0.9795], ["O", 0.662, 0.4547, 0.041], ["O", 0.325, 0.7273, 0.9427], ["O", 0.4796, 0.5618, 0.9584], ["O", 0.6142, 0.6281, 0.3404], ["Al", 0.7022, 0.1645, 0.0991], ["O", 0.4419, 0.0407, 0.5819], ["O", 0.2961, 0.5201, 0.4786], ["O", 0.8172, 0.3589, 0.731], ["O", 0.7515, 0.2518, 0.9737], ["O", 0.0053, 0.0943, 0.9731], ["Zr", 0.2711, 0.9018, 0.9465], ["Zr", 0.1405, 0.9047, 0.6666], ["Zr", 0.7051, 0.5079, 0.6767], ["O", 0.0246, 0.4557, 0.1325], ["Zr", 0.3424, 0.8465, 0.3285], ["O", 0.0919, 0.1721, 0.2193], ["O", 0.8112, 0.2621, 0.3633], ["O", 0.4788, 0.8242, 0.4523], ["O", 0.2725, 0.225, 0.4698], ["Zr", 0.763, 0.6506, 0.2228], ["O", 0.3696, 0.2281, 0.7506], ["Zr", 0.1386, 0.4855, 0.9965], ["Al", 0.6516, 0.2556, 0.3492], ["Zr", 0.9976, 0.774, 0.3542], ["O", 0.8499, 0.1414, 0.8156], ["O", 0.5722, 0.0679, 0.7765], ["O", 0.5283, 0.8385, 0.9081], ["O", 0.9335, 0.5542, 0.6953], ["Zr", 0.2537, 0.2142, 0.285], ["Al", 0.6459, 0.595, 0.9719], ["O", 0.8309, 0.6852, 0.3955], ["Zr", 0.1975, 0.5647, 0.322], ["Zr", 0.6139, 0.8832, 0.0795], ["O", 0.3689, 0.0622, 0.9333], ["Al", 0.3014, 0.0615, 0.5001], ["O", 0.4662, 0.4789, 0.198], ["O", 0.9485, 0.8818, 0.0368], ["O", 0.6445, 0.6247, 0.8146], ["Zr", 0.4068, 0.3705, 0.8444], ["O", 0.8511, 0.0739, 0.5051], ["O", 0.9727, 0.3687, 0.9128], ["O", 0.9048, 0.2651, 0.1177], ["Zr", 0.6316, 0.0393, 0.5689], ["Al", 0.4062, 0.0763, 0.7678], ["O", 0.3686, 0.6506, 0.3054], ["O", 0.0233, 0.2544, 0.4391], ["Al", 0.0075, 0.6655, 0.7868], ["O", 0.6886, 0.2061, 0.6074], ["O", 0.5899, 0.3843, 0.7693], ["O", 0.5463, 0.3527, 0.4091], ["Zr", 0.482, 0.5128, 0.3984], ["Al", 0.542, 0.3737, 0.1092], ["Zr", 0.8647, 0.2656, 0.5466], ["Al", 0.9338, 0.7261, 0.0124], ["Al", 0.4088, 0.8632, 0.6034], ["Al", 0.9144, 0.2176, 0.945], ["O", 0.6116, 0.6928, 0.0961], ["O", 0.1725, 0.0795, 0.5988], ["O", 0.9812, 0.9791, 0.6967], ["O", 0.7718, 0.6688, 0.6057], ["Al", 0.9872, 0.41, 0.7537], ["O", 0.7301, 0.9277, 0.9385], ["O", 0.1928, 0.9444, 0.1035], ["Zr", 0.685, 0.23, 0.7944], ["O", 0.3283, 0.934, 0.7471], ["O", 0.1217, 0.906, 0.8538], ["O", 0.5562, 0.8354, 0.6747], ["O", 0.032, 0.2963, 0.6529], ["Al", 0.1319, 0.2248, 0.552], ["O", 0.1218, 0.716, 0.688], ["O", 0.7295, 0.8963, 0.4815], ["O", 0.0426, 0.5909, 0.4369], ["O", 0.233, 0.5806, 0.1306], ["Zr", 0.4053, 0.6443, 0.1123], ["O", 0.3088, 0.0334, 0.3399], ["O", 0.6315, 0.0989, 0.3882], ["Zr", 0.2395, 0.5779, 0.648], ["O", 0.4283, 0.8355, 0.1602], ["O", 0.1745, 0.7617, 0.3187], ["O", 0.3751, 0.5223, 0.7502], ["O", 0.9365, 0.7094, 0.1855], ["O", 0.8194, 0.4484, 0.5201], ["O", 0.2753, 0.3805, 0.9658]]}, "structure_after_r2scan": {"lattice_angstrom": [[11.09, -0.095, 0.205], [-0.095, 11.226, -0.051], [0.205, -0.051, 10.979]], "sites_fractional": [["O", 0.5684, 0.0641, 0.0826], ["O", 0.9017, 0.7722, 0.8431], ["O", 0.8017, 0.0669, 0.1599], ["O", 0.3951, 0.2348, 0.1617], ["Zr", 0.9021, 0.9603, 0.8652], ["Zr", 0.0347, 0.0126, 0.1243], ["Al", 0.6305, 0.9124, 0.8046], ["Zr", 0.8309, 0.423, 0.0701], ["O", 0.5644, 0.5717, 0.5682], ["O", 0.2748, 0.8943, 0.5167], ["O", 0.1328, 0.4872, 0.7767], ["Zr", 0.6491, 0.731, 0.4969], ["O", 0.7575, 0.9479, 0.7025], ["O", 0.8091, 0.6104, 0.019], ["O", 0.9635, 0.9469, 0.292], ["Zr", 0.7873, 0.0005, 0.3251], ["Al", 0.4428, 0.145, 0.0374], ["O", 0.8037, 0.4819, 0.2362], ["O", 0.9858, 0.8432, 0.5204], ["Al", 0.8961, 0.5908, 0.5195], ["O", 0.3573, 0.7194, 0.6624], ["Al", 0.8754, 0.9405, 0.5857], ["O", 0.1789, 0.3814, 0.2957], ["Zr", 0.4639, 0.6827, 0.8079], ["O", 0.048, 0.6396, 0.9393], ["O", 0.6361, 0.2715, 0.1957], ["Zr", 0.9923, 0.3163, 0.2673], ["O", 0.707, 0.8548, 0.2323], ["O", 0.5129, 0.2729, 0.9679], ["O", 0.6525, 0.4482, 0.0424], ["O", 0.3231, 0.7182, 0.9408], ["O", 0.4775, 0.5561, 0.9577], ["O", 0.6113, 0.6335, 0.3443], ["Al", 0.6977, 0.1598, 0.1021], ["O", 0.4469, 0.0427, 0.5804], ["O", 0.2946, 0.5196, 0.4795], ["O", 0.8168, 0.3602, 0.7371], ["O", 0.7524, 0.2527, 0.9814], ["O", 0.0051, 0.0952, 0.9652], ["Zr", 0.2768, 0.8938, 0.9401], ["Zr", 0.1401, 0.9038, 0.6661], ["Zr", 0.7073, 0.5077, 0.677], ["O", 0.0205, 0.4572, 0.1407], ["Zr", 0.3436, 0.8443, 0.3323], ["O", 0.1028, 0.1701, 0.2142], ["O", 0.8193, 0.2679, 0.3649], ["O", 0.4806, 0.8227, 0.4518], ["O", 0.2779, 0.2267, 0.4694], ["Zr", 0.7591, 0.6538, 0.2214], ["O", 0.3704, 0.2277, 0.7488], ["Zr", 0.1325, 0.4877, 0.9949], ["Al", 0.659, 0.2608, 0.3533], ["Zr", 0.9981, 0.7764, 0.3483], ["O", 0.8434, 0.1418, 0.8188], ["O", 0.5722, 0.0677, 0.7769], ["O", 0.5173, 0.8408, 0.9071], ["O", 0.9325, 0.5532, 0.6966], ["Zr", 0.2616, 0.2151, 0.2847], ["Al", 0.6443, 0.5871, 0.9738], ["O", 0.8312, 0.6872, 0.3944], ["Zr", 0.1976, 0.5626, 0.3221], ["Zr", 0.6046, 0.8797, 0.0817], ["O", 0.3655, 0.0619, 0.9323], ["Al", 0.3087, 0.0644, 0.4991], ["O", 0.4606, 0.4759, 0.2036], ["O", 0.9429, 0.8847, 0.0348], ["O", 0.6474, 0.625, 0.8174], ["Zr", 0.4057, 0.3708, 0.8422], ["O", 0.8503, 0.0762, 0.5065], ["O", 0.9713, 0.3711, 0.9155], ["O", 0.9113, 0.2628, 0.1172], ["Zr", 0.6389, 0.0438, 0.5723], ["Al", 0.4066, 0.0782, 0.7646], ["O", 0.3685, 0.6527, 0.3058], ["O", 0.0301, 0.2475, 0.4399], ["Al", 0.0039, 0.6676, 0.7846], ["O", 0.6911, 0.2096, 0.613], ["O", 0.5885, 0.3869, 0.7668], ["O", 0.5539, 0.3588, 0.4143], ["Zr", 0.4825, 0.5135, 0.4006], ["Al", 0.5301, 0.3612, 0.1167], ["Zr", 0.8681, 0.2665, 0.5493], ["Al", 0.9307, 0.7281, 0.0097], ["Al", 0.4108, 0.8632, 0.6039], ["Al", 0.9152, 0.2185, 0.9455], ["O", 0.6078, 0.6912, 0.0943], ["O", 0.1767, 0.0797, 0.5999], ["O", 0.9823, 0.9811, 0.6974], ["O", 0.775, 0.6692, 0.6071], ["Al", 0.9842, 0.4119, 0.7556], ["O", 0.7225, 0.9251, 0.9382], ["O", 0.193, 0.9418, 0.0978], ["Zr", 0.6809, 0.236, 0.8046], ["O", 0.3306, 0.9355, 0.7441], ["O", 0.1255, 0.8985, 0.8525], ["O", 0.5584, 0.8344, 0.6724], ["O", 0.0315, 0.2964, 0.6551], ["Al", 0.1345, 0.2224, 0.5547], ["O", 0.1196, 0.7156, 0.6808], ["O", 0.7313, 0.898, 0.4813], ["O", 0.0401, 0.5921, 0.4311], ["O", 0.23, 0.579, 0.1315], ["Zr", 0.4028, 0.6413, 0.1109], ["O", 0.317, 0.0366, 0.3361], ["O", 0.6391, 0.1042, 0.3899], ["Zr", 0.24, 0.5786, 0.6503], ["O", 0.4254, 0.8338, 0.1558], ["O", 0.1759, 0.7614, 0.3186], ["O", 0.3744, 0.5205, 0.749], ["O", 0.935, 0.713, 0.1805], ["O", 0.8211, 0.4484, 0.522], ["O", 0.2697, 0.3817, 0.9661]]}, "run_times": ["r²SCAN and HSE06 on the channel's crystal in our DFT code (4 atoms): 11 s on 16 vCPUs (Intel Xeon).", "melt, quench and vibrations of the glass with PET-MAD, 6 runs (112 atoms): 2,454 to 3,212 s each on 4 vCPUs (AMD EPYC).", "r²SCAN relaxation of the glass in our DFT code, 6 runs (112 atoms): 98 to 473 s each on 16 vCPUs (AMD EPYC, Intel Xeon).", "levels of the glass in our DFT code, once with HSE06 and twice with dielectric-dependent PBE0, 6 runs (112 atoms): 279 to 484 s each on 16 vCPUs (AMD EPYC, Intel Xeon).", "melt and quench of the insulator on the channel with PET-MAD, 10 runs (289 atoms): 643 to 2,499 s each on 16 vCPUs (AMD EPYC, Intel Xeon).", "r²SCAN relaxation of the stack in our DFT code, 10 runs (379 atoms): 356 to 819 s each on 16 vCPUs (AMD EPYC, Intel Xeon)."]}